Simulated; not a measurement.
{"material": "AuIn₂ with Pd on 3 of 7 Au sites and Ga on 3 of 14 In sites", "family": "alloyed compounds of solder joints and wire bonds", "design": {"compound": "AuIn2", "pad_additive": "Pd", "pad_percent": 40, "solder_additive": "Ga", "solder_percent": 20}, "formula": "Au4Pd3In11Ga3", "started_from": "a measured structure of the plain compound (Wyckoff, Crystal Structures, volume 1, 1963; Crystallography Open Database 9009001)", "space_group_of_that_start": "Fm-3m", "method": "r²SCAN, at 0 K, with the cell and atoms relaxed and without spin–orbit coupling", "check_against_measurements": {"summary": "For plain compounds the change of volume passed its check against diffraction, where differences between two missed by 1.6 percentage points (root mean square, 106 crystals), or 2.1 for those of Fe and Co (19). So did an additive's effect on it in alloys without Fe or Co, missing by 0.8 in 10 series. The heat was compared with calorimetry on 52 crystals, and on 11 additions, whose effects it missed by 3.7 kJ for each mole of atoms, against a bar of 2.5, and the energy above rivals is unchecked.", "properties": {"change of volume": {"bar": "missed, with an error in an additive's effect of 1.01 percentage points in alloys with Fe or Co, the only ones that missed, against a bar of 1 and 1.7 for predicting no change", "least_change_taken_as_resolved": "2.2 percentage points"}, "heat of reaction": {"bar": "missed, with an error in a change of 11 kJ for each mole of atoms, against a bar of 8 and 27 for predicting no change", "least_change_taken_as_resolved": "11.1 kJ/mol of atoms"}}}, "warnings": "The compound is in the lowest of the ordered structures that were tried, which isn't always the one that is known, and it may form only when hot or under pressure. Most measured compounds of Cu, Ni, Fe and Co give out more heat than is calculated, so a positive heat needn't mean that one doesn't form. The rivals are the elements and a list of binary compounds, calculated in the same way, with no solid solutions or ternary compounds. Phonons aren't tested.", "volume_change_on_forming_from_the_solid_elements_percent": -0.81, "heat_of_formation_kJ_per_mole_of_atoms": -35.11, "energy_above_its_rivals_kJ_per_mole_of_atoms": 2.03, "rivals_lowest_mixture_by_shares_of_the_atoms": {"AuIn2": 0.571, "Pd3Ga7": 0.153, "Pd3In7": 0.204, "PdGa": 0.071}, "largest_move_of_an_atom_on_relaxing_angstrom": 0.23, "largest_strain_of_the_cells_shape_percent": 0.3, "passes_the_test_of_stability": true, "test_of_stability": "On relaxing, no atom moves by over 0.6 Å and the cell's shape strains by at most 12%. The crystal also lies at most 5 kJ for each mole of atoms above its rivals, or, if the compound without additives already lies above its own rivals, at most 5 kJ more than that.", "volume_cubic_angstrom_per_atom": 21.798, "density_g_per_cm3": 9.356, "structure_before_relaxing": {"cell_angstrom": [[7.8525, 0.0, 0.0], [-1.3088, 7.7427, 0.0], [-1.3088, -1.5485, 7.5863]], "symbols": ["Au", "Ga", "Ga", "Au", "In", "In", "Au", "In", "Ga", "Pd", "In", "In", "Pd", "In", "In", "Pd", "In", "In", "Au", "In", "In"], "fractional_positions": [[0.0, 0.0, 0.0], [0.10714, 0.96429, 0.67857], [0.32143, 0.89286, 0.03571], [0.42857, 0.85714, 0.71429], [0.53571, 0.82143, 0.39286], [0.75, 0.75, 0.75], [0.14286, 0.28571, 0.57143], [0.25, 0.25, 0.25], [0.46429, 0.17857, 0.60714], [0.28571, 0.57143, 0.14286], [0.39286, 0.53571, 0.82143], [0.60714, 0.46429, 0.17857], [0.71429, 0.42857, 0.85714], [0.82143, 0.39286, 0.53571], [0.03571, 0.32143, 0.89286], [0.85714, 0.71429, 0.42857], [0.96429, 0.67857, 0.10714], [0.17857, 0.60714, 0.46429], [0.57143, 0.14286, 0.28571], [0.67857, 0.10714, 0.96429], [0.89286, 0.03571, 0.32143]]}, "structure_after_relaxing": {"cell_angstrom": [[7.8326, 0.0137, 0.0121], [-1.2919, 7.7225, -0.0076], [-1.2965, -1.5527, 7.5648]], "symbols": ["Au", "Ga", "Ga", "Au", "In", "In", "Au", "In", "Ga", "Pd", "In", "In", "Pd", "In", "In", "Pd", "In", "In", "Au", "In", "In"], "fractional_positions": [[0.01568, -0.00478, -0.01287], [0.09617, 0.95592, 0.66878], [0.32104, 0.88518, 0.04336], [0.41114, 0.87587, 0.72551], [0.53414, 0.81632, 0.39944], [0.74546, 0.74548, 0.74839], [0.15621, 0.26923, 0.57277], [0.25314, 0.25941, 0.24329], [0.47303, 0.18381, 0.61382], [0.28647, 0.58344, 0.14175], [0.39501, 0.53972, 0.8259], [0.60961, 0.47226, 0.1775], [0.70617, 0.4211, 0.84792], [0.82254, 0.39415, 0.53522], [0.03567, 0.32908, 0.89221], [0.86118, 0.71864, 0.43559], [0.95997, 0.67138, 0.10598], [0.17568, 0.60838, 0.46241], [0.56434, 0.1357, 0.28923], [0.68184, 0.11223, 0.96523], [0.89551, 0.02748, 0.31856]]}, "additives_sites": "One ordered arrangement, the lowest that the learned potential PET-MAD found on relaxing candidates. It also gave the starting volume.", "run_times": ["search of arrangements with the learned potential PET-MAD (21 atoms): 51 s on 16 vCPUs (Intel Xeon).", "r²SCAN relaxation of the cell, 2 runs (21 atoms): 393 to 692 s each on 16 vCPUs (AMD EPYC).", "r²SCAN bands in the DFT code (21 atoms): 97 s on 16 vCPUs (AMD EPYC)."]}